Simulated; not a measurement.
{"formula": "ScB2", "space_group": "P6/mmm", "property": "the elastic constants, and the bulk, shear and Young's moduli", "method": {"name": "small strains, starting from the crystal as relaxed in RPBE", "program": "our DFT code", "run_in": "RPBE", "as_run": ["Our DFT code strained the relaxed crystal, in RPBE."], "in_general": "The cell is strained slightly along each independent direction, its atoms are relaxed, and the elastic constants are read from the stresses, in the ground state's own method and magnetic order. The moduli are Hill's means for a dense polycrystal at 0 K. They say how a perfect crystal gives at first, and nothing of when it yields or breaks. Our DFT code, VASP or ABINIT gives the forces and stresses, and our own scripts fit the constants to them. Outside our DFT code they also relax the atoms, and they correct VASP's stress for its cutoff."}, "notes": ["Our DFT code strained the relaxed crystal, in RPBE."], "values": {"bulk_modulus_in_GPa": 182, "shear_modulus_in_GPa": 188, "Young's_modulus_in_GPa": 419}, "structure": {"cell": {"a": 3.162, "c": 3.552}, "sites": [["Sc", "1a", 0, 0, 0], ["B", "2d", "1/3", "2/3", 0.5]], "relaxed_in": "RPBE", "starting_structure": "a measured one from the Crystallography Open Database"}, "notes_on_the_results": {"notes": ["Elastic constants in GPa (atoms relaxed under strains of about 2%, x along a and y in the plane of a and b): C₁₁ = 479, C₁₂ = 46.0, C₁₃ = 61.0, C₃₃ = 359, C₄₄ = 174.", "A polycrystal, by Hill's mean: bulk modulus 182 GPa, shear modulus 188 GPa, Young's modulus 419 GPa, Poisson's ratio 0.12."]}, "run_times": {"this_calculation": ["Our DFT code, RPBE relaxation in a fixed cell for the elastic constants, 2 runs (3 atoms, 11,109 k-points, 1 step): 2 to 3 s each on 4 vCPUs (AMD EPYC).", "Our DFT code, RPBE relaxation in a fixed cell for the elastic constants, 2 runs (3 atoms, 11,109 k-points, 3 steps): 9 s each on 16 vCPUs (AMD EPYC).", "Together these used 5.1 vCPU-minutes."]}}